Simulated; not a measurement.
{"formula": "ScTiP2", "space_group": "R-3m", "property": "optical response and colour of a metal", "method": {"name": "r²SCAN", "program": "dft", "known_error": "In our tests on 21 metals, its reflectance near 633 nm missed the measured one by 4 percentage points in the median, but by 19 to 28 in copper, TiN and AuAl₂, and in an earlier test by 38 in VN."}, "notes": ["The spectrum is that of independent particles, without local fields or spin–orbit coupling. The free electrons' damping isn't calculated, but taken as 0.1 eV. The transitions between bands are smeared by 0.1 eV, and their lifetimes, which would smooth peaks and dips, are left out.", "A reflectance is a flat surface's at normal incidence, and the colour is that of its mirror reflection in daylight. They and ε are means over polarisations. The film is free-standing and has that mean ε, and the sunlight is AM1.5G. The sphere is far smaller than the wavelength, and a value for a range is a mean over photon energy.", "The lowest plasmon is taken as the first energy at which ε₁ rises through zero with an ε₂ under 2, or under 5 if that zero is sharp. The strongest peak of energy loss can lie far higher. Over 8 eV ε₁ often grazes zero, so the plasmon can be many eV wide, and another zero could have counted. Its energy hasn't been tested against measurement."], "values": {"unscreened_plasma_energy_of_free_electrons_eV": 4.45, "least_unscreened_plasma_energy_over_polarisations_eV": 4.34, "polarisation_of_plasmon_and_onset": "none, as they are those of the mean ε", "lowest_plasmon_eV": 18.71, "interband_onset_eV": null, "reflectance_percent": {"450 nm": 42, "550 nm": 41, "633 nm": 43, "650 nm": 42}, "permittivity_at_633_nm": {"ε1": 5.9, "ε2": 14}, "interband_ε2": {"0.5 eV": 21, "0.75 eV": 13, "1 eV": 14, "1.25 eV": 13, "1.5 eV": 12, "2 eV": 14, "3 eV": 13, "5 eV": 9.9}, "colour_CIELAB": {"L*": 71, "a*": 2, "b*": 0, "C*": 2}, "sunlight_absorbed_by_an_opaque_piece_percent": 52, "daylight_through_a_10_nm_film_percent": 33, "width_of_hyperbolic_range_eV": 0.0, "absorption_of_a_small_sphere_in_water_um2_per_um3": {"400 to 700 nm": 14, "700 to 1350 nm": 8.6}, "mean_interband_ε2_from_800_to_2500_nm": 14}, "structure": {"cell": {"a": 3.622, "c": 17.912}, "sites": [["Sc", "3a", 0, 0, 0], ["Ti", "3b", 0, 0, 0.5], ["P", "6c", 0, 0, 0.2452]], "relaxed_in": "r²SCAN", "starting_structure": "a calculated one from the Alexandria database"}, "ground_state": {"method": "r²SCAN", "program": "dft", "energy_above_hull_meV_per_atom": 52, "magnetic_order": "none"}, "notes_on_the_results": {"notes": ["The free electrons' plasma energy is 4.45 eV (4.5 across c and 4.3 along c). The mean ε₁ first rises through zero at 1.22 eV, but with an ε₂ of 15 that is too damped to count as a plasmon. The lowest zero that is sharp, or has little loss, is the plasmon at 18.71 eV.", "The mean ε₂ of the transitions between bands is already over 1 at 0.3 eV, the lowest energy that is looked at, so no onset is given. A clear window, in which it stays under 1 just above the plasmon, is looked for only where the plasmon lies under 5 eV.", "At 633 nm, depending on the polarisation, it reflects 43% across c and 41% along c, a contrast of 2 points.", "The absorption of a small sphere of it in water has no strong, clear peak between 0.5 and 5 eV, but rises to 51 μm² per μm³ by 5 eV. The sphere's plasmon needs ε₁ near −3.5 and a small ε₂.", "From 4.31 eV to 4.56 eV, ε₁ is negative for one polarisation and positive for another, and that is the widest of several such stretches. But to count as hyperbolic it has to be larger in size than ε₂ in both, and no such range is 0.05 eV wide. Within that stretch it comes nearest at 4.40 eV, where ε is 0.78 + 11i across c and −0.57 + 11i along c."]}, "run_times": {"this_property": ["r²SCAN single point with independent-particle optics (4 atoms, 864 k-points, 49 bands, k·p interpolation between the k-points): 38 s on 4 vCPUs (AMD EPYC)."]}}